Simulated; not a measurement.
{"formula": "Y2MgCoO6", "space_group": "R-3", "property": "effective masses", "method": {"name": "r²SCAN+U without spin–orbit coupling or phonons, as the bare bands' conductivity masses, averaged over each edge's carriers at 300 K", "program": "The DFT code and BoltzTraP2 26.3.1"}, "notes": ["A carrier's mass is the harmonic mean over directions.", "The distance to the next band is the least at one k-point, among the states within 0.1 eV of the edge.", "The moments are held in their order, which a real crystal may have lost at 300 K. Another order, even of nearly the same energy, can halve or double a heavy mass.", "Values are capped at 50 mₑ. A heavier mass is only rough, and the interpolation's noise can make it far too light.", "These masses can depend strongly on the U, and with the same U two codes differed by a quarter in one of our tests. Real carriers in such a crystal may hop as small polarons, which are left out.", "The remaining notes are on the crystal's structure and ground state.", "In our tests on oxides, the gap in r²SCAN with a U missed measured ones by 0.5 eV on average, and was about as often too wide as too narrow.", "r²SCAN+U can choose the wrong magnetic order, or give one to a crystal that really has none."], "caution": "Some of these results are doubtful; see the notes after them.", "values": {"electron_mass_mₑ": 11, "electron_masses_by_direction_mₑ": {"in the ab plane": 7.4, "along c": "over 50"}, "electron_density_of_states_mass_mₑ": 7.9, "effective_density_of_conduction_states_at_300_K_per_cm3": 5.6e+20, "distance_to_the_next_conduction_band_of_its_spin_eV": 0.53, "hole_mass_mₑ": 1.5, "hole_masses_by_direction_mₑ": {"in the ab plane": 3.8, "along c": 0.66}, "hole_density_of_states_mass_mₑ": 1.9, "effective_density_of_valence_states_at_300_K_per_cm3": 6.5e+19, "distance_to_the_next_valence_band_of_its_spin_eV": 0.3}, "structure": {"cell": {"a": 5.401, "c": 12.645}, "sites": [["Y", "6c", 0, 0, 0.2568], ["Mg", "3a", 0, 0, 0], ["Co", "3b", 0, 0, 0.5], ["O", "18f", 0.02, 0.4229, 0.2499]], "relaxed_in": "r²SCAN+U (U = 2.3 eV on Co)", "starting_structure": "a calculated one from the Alexandria database"}, "ground_state": {"method": "r²SCAN+U", "program": "dft", "energy_above_hull_meV_per_atom": 59, "magnetic_order": "antiferromagnetic"}, "notes_on_the_results": {"notes": ["Electrons: 7.37 mₑ in the ab plane and 92 along c, with a harmonic mean of 10.6. Their density-of-states mass, with all bands and valleys, is 7.89 mₑ. At the edge's own wavevector, the next band of its spin lies 0.74 eV higher. Among the states within 0.1 eV of the edge, that vertical distance falls to about 0.53 eV.", "The magnetic cell is twice as large as the crystal's primitive cell. That folds the bands, so the next band can be the same one, brought from another wavevector."], "on_the_method": {"known_error": "We have no test on magnets or on bands as narrow as its electrons', whose masses depend strongly on the functional and the U, and whose real carriers often hop as small polarons."}}, "run_times": {"this_property": ["r²SCAN+U single point with band energies, 5 runs (20 atoms, 242 k-points, spin-polarised): from 15 s (bands at 46 k-points) to 51 s (bands at 320 k-points) on 16 vCPUs (AMD EPYC), summing to 3.0 min.", "BoltzTraP2, band interpolation and Boltzmann transport (20 atoms, 10 bands, 355 irreducible k-points): 9 s on 4 vCPUs (AMD EPYC).", "Together these used 49 vCPU-minutes."]}}